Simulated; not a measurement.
{"step": "Ru(C6H6)* → Ru(cyclo[CCHCHCHCHCH])* + H*", "abbreviations": {"C6H6": "benzene, C6H6"}, "face": "RuAl(110)", "about": "Part of a network of reactions for the thermal atomic layer deposition of RuAl on itself. The slab was cut from the crystal at rev-vdW-DF2's lattice (a = 2.993 Å), and is 6.3 Å thick, with its lowest 50% of atoms held and Al and Ru outermost. In rev-vdW-DF2 its surface energy is 42% above that of the lowest face that was tried, (100), at chemical potentials midway between those of the film's equilibria with its two neighbouring solids. In rev-vdW-DF2's tests of this slab with Cl, CO and an adatom, a finer k-mesh than the energies' moved an energy of adsorption by up to 0.007 eV (0.4%), a wider cell (where the site was the same) by 0.01 eV (0.6%), and more held layers by 0.05 eV (2.7%), where the percentages are of those energies' mean size. The clean slab has no moment in rev-vdW-DF2, but r²SCAN+rVV10 has a magnetic state that is 1 meV an atom lower, which isn't used.", "method": "Plane-wave PAW DFT in our DFT code. rev-vdW-DF2 made the structures and vibrations, from starts that learned potentials proposed, and r²SCAN+rVV10, optB88-vdW and RPBE are single points on those structures. optB88-vdW is close kin to rev-vdW-DF2, so their agreement shows little, and RPBE has no dispersion, so it binds large fragments too weakly. A star marks what is adsorbed. Each fragment is alone in its cell on a clean face, where a film that grows is crowded and rough. Energies are electronic, with no zero-point energy unless they say so. The slab is Al32Ru32, with its lowest 32 atoms held, in a cell of 1.01 nm² by 25 Å, with a dipole correction. Its k-mesh is 2×2 shifted for structures and 3×3 for energies, which are extrapolated from a Gaussian smearing of 0.2 eV. Each energy had a search for lower electronic states. rev-vdW-DF2's also tested for a magnet, and the other methods have spin only where it found one. Wavenumbers are with the slab held still, so by the reduced mass the stretch of a bond to one of its atoms is too low, by up to about half where that atom is much the lighter. Reactants and products are each at their lowest found, and apart, from runs that aren't among those timed here. Atoms count as bonded within 1.22 times the sum of their covalent radii plus 0.1 Å, and hollows of different stacking aren't told apart.", "search": "The learned potential PET-MAD began 18 scans and 40 guesses with the bonds half made, and refined the lowest, which it also tried at 24 other places. Another learned potential climbed from 32 copies of the lowest tops. DFT tried 3 of the lowest paths, and a lower one may exist. Moves between sites and conformers are taken to be faster than the step. One calculator jumped between all these structures, which is the likely cause of any warning on its trajectory's energy.", "known_errors": ["Against 15 barriers of small molecules on Ru, Rh, Ir and NiAl, derived from measurements (three are those of functionals that match molecular beams, one of them RPBE), the mean absolute error was 0.41 eV (46% of the mean size) in rev-vdW-DF2, 0.50 (55%) in r²SCAN+rVV10, 0.35 (39%) in optB88-vdW and 0.16 (18%) in RPBE. On average rev-vdW-DF2 put the 7 from the gas 0.56 eV (77%) too low, the 5 splittings on the surface 0.29 eV (31%) too low and the 3 recombinations 0.28 eV (22%) too high. In rev-vdW-DF2, 29 differences between them of over 0.2 eV (0.87 on average) were 58% off, and 86% had the right sign. So rev-vdW-DF2 missed our pass mark (0.2 eV and 25%, with differences under 50% off and 85% right in sign). RPBE met it. Trends between faces are barely tested. No measured case had a halogen, a precursor or a large ligand, or was on Mo or a silicide.", "In all 26 whole reactions that were checked against tabulated enthalpies (of metal halides, carbonyls and RuO₄), all four methods put the way from the gaseous precursor to the film too far uphill, by a mean 1.6 to 1.9 eV a molecule (47% to 57% of the mean size). Their spread doesn't show this error, and how it's shared among the steps is unknown.", "A random 162 steps were searched again on PET-MAD alone, about three times as hard and from another seed. In rev-vdW-DF2 its top was over 0.1 eV lower (about 14% of a typical barrier) in 24, and that much higher in 11. Only 10 of the lower ones were converged saddles that lead to the products, and those were at most 0.5 eV lower.", "As a test of the program alone, VASP made r²SCAN+rVV10 single points on the same structures for 1099 steps of smaller fragments without spin. Its barriers differed from our DFT code's by a mean 0.004 eV (0.6% of their mean size), and by at most 0.03."], "outcome": "The top is a saddle that was converged on DFT's forces, with a negative curvature along its mode. DFT relaxations from its two sides gave the structures before and after it. Those could stop at 0.05 eV/Å, so either may be a shelf and no true minimum.", "top_above_the_reactants_eV": {"rev-vdW-DF2": 0.88, "r²SCAN+rVV10": 0.84, "optB88-vdW": 1.02, "RPBE": 1.38, "range": "0.54 eV, 52% of their mean size (0.18 eV without RPBE)"}, "reaction_energy_eV": {"rev-vdW-DF2": -0.34, "r²SCAN+rVV10": -0.52, "optB88-vdW": -0.17, "RPBE": 0.25, "range": "0.77 eV, 241% of their mean size (0.35 eV without RPBE)", "signs": "differ, but only by RPBE's"}, "rates": {"about": "By transition-state theory, at kT/h over the highest in free energy of the top and the two sides, with no tunnelling, diffusion or count of equivalent paths. Where two fragments meet, a constant is per site, and is to be multiplied by both coverages. The adsorbate's atoms vibrate harmonically on a rigid slab, with imaginary modes and those under 50 cm⁻¹ raised to that, which understates the entropy of what is loosely bound.", "°C": [200, 300, 400], "forward": {"rev-vdW-DF2_zero_point_change_to_the_top_eV": -0.25, "rev-vdW-DF2_prefactor_over_the_top_at_300_°C_per_s": "1.0e+12", "log10_rate_constant_per_s": {"rev-vdW-DF2": [5.2, 6.5, 7.4], "r²SCAN+rVV10": [5.6, 6.8, 7.7], "optB88-vdW": [3.7, 5.2, 6.3], "RPBE": [-0.2, 2.0, 3.6], "range": [5.8, 4.8, 4.1], "range_without_RPBE": [1.9, 1.6, 1.4]}}, "backward": {"rev-vdW-DF2_zero_point_change_to_the_top_eV": -0.07, "rev-vdW-DF2_prefactor_over_the_top_at_300_°C_per_s": "3.1e+13", "log10_rate_constant_per_s": {"rev-vdW-DF2": [1.1, 3.4, 4.9], "r²SCAN+rVV10": [-0.4, 2.1, 3.9], "optB88-vdW": [1.5, 3.6, 5.2], "RPBE": [2.1, 4.2, 5.6], "range": [2.5, 2.1, 1.7], "range_without_RPBE": [1.9, 1.5, 1.3]}}}, "in_rev-vdW-DF2": {"apart": {"Ru(C6H6)*": "Ru to 2 Al and 2 Ru", "Ru(cyclo[CCHCHCHCHCH])*": "Ru to 1 Al and 2 Ru; C to 1 Al; C to 1 Ru (×4); C to 1 Al and 1 Ru", "H*": "H to 2 Ru"}, "along_the_path": {"before": {"eV_against_the_top_on_the_structures_mesh": -0.3, "parting_C8–H9_Å": 1.15, "bonded": "Ru to 2 Al and 2 Ru; C to 1 Al and 2 Ru; H to 1 Ru; C to 1 Ru (×2)"}, "top": {"eV_against_the_top_on_the_structures_mesh": 0.0, "parting_C8–H9_Å": 1.62, "bonded": "Ru to 2 Al and 2 Ru; C to 1 Al and 2 Ru; H to 1 Ru; C to 1 Ru (×2)"}, "after": {"eV_against_the_top_on_the_structures_mesh": -0.48, "parting_C8–H9_Å": 2.8, "bonded": "Ru to 2 Al and 2 Ru; C to 1 Al; C to 1 Al and 2 Ru; H to 2 Ru; C to 1 Ru (×2)"}}, "at_the_top": {"bonds_to_the_slab_Å": {"Ru1–Ru(s)": [2.37, 2.37], "Ru1–Al(s)": [2.45, 3.04], "C8–Ru(s)": [2.1, 2.31], "C8–Al(s)": [2.35], "H9–Ru(s)": [1.66], "C10–Ru(s)": [2.12], "C12–Ru(s)": [2.38]}, "own_bonds_Å": {"Ru1–C4": 2.37, "C2–C4": 1.39, "Ru1–C6": 2.13, "C4–C6": 1.44, "C6–C8": 1.51, "C8–C10": 1.46, "C2–C12": 1.43, "C10–C12": 1.44}, "bader_charge_e": -1.05, "bader_charges_e": {"Ru1": -0.29, "C2": -0.03, "C4": -0.12, "C6": -0.18, "C8": -0.36, "C10": -0.11, "C12": -0.09}, "work_function_eV": {"clean": 4.91, "with_it": 4.17}, "d_band_centre_of_the_bonded_atoms_when_clean_eV": -0.83, "largest_move_of_a_slab_atom_Å": 0.29, "wavenumbers_cm-1": "762i 80 105 137 140 182 200 260 264 345 438 449 514 559 581 610 640 756 782 831 871 895 931 951 997 1089 1118 1147 1246 1299 1346 1403 1461 1815 2942 3006 3024 3062 3082", "structure_Å": "Ru1 0.00 0.00 1.65; C2 3.05 0.35 3.08; H3 3.29 1.34 3.48; C4 1.77 -0.18 3.22; H5 1.08 0.26 3.95; C6 1.42 -1.36 2.48; H7 0.68 -2.06 2.91; C8 2.51 -2.08 1.72; H9 2.15 -3.65 1.79; C10 3.87 -1.83 2.21; H11 4.55 -2.63 2.50; C12 4.11 -0.45 2.57; H13 5.13 -0.15 2.81; Al(s) -2.15 1.47 0.08; Al(s) 1.41 -1.03 -0.07; Ru(s) -1.31 -1.04 -0.03; Ru(s) 0.50 1.58 -0.04; Ru(s) 3.94 -1.01 0.26; Ru(s) 2.27 -3.44 0.14"}}, "doubts": ["Some of these results are doubtful; see the notes after them."], "notes_on_the_results": {"doubts": ["Ru(cyclo[CCHCHCHCHCH])* has a ring that lies on the slab, and holds its Ru by only one carbon, so it's well on the way to splitting."]}, "run_times": ["a search for a fragment's poses with the learned potential PET-MAD (77 atoms): 338 s on 16 vCPUs (Intel Xeon).", "a search for a step's saddles with the learned potential PET-MAD (77 atoms): 440 s on 16 vCPUs (AMD EPYC).", "rev-vdW-DF2 search for a saddle and its ends in our DFT code, with the learned potential PET-MAD choosing the steps, 2 runs (77 atoms): 443 to 1,803 s each on 16 vCPUs (AMD EPYC, Intel Xeon).", "rev-vdW-DF2 relaxation of a slab in our DFT code (64 atoms): 22 s on 16 vCPUs (AMD EPYC).", "rev-vdW-DF2 single point on a slab in our DFT code, with a search for lower electronic states, 3 runs (64 to 77 atoms): 15 to 615 s each on 16 vCPUs (AMD EPYC, Intel Xeon).", "r²SCAN+rVV10 single point on a slab in our DFT code, with a search for lower electronic states, 2 runs (64 to 77 atoms): 182 to 202 s each on 16 vCPUs (Intel Xeon).", "optB88-vdW single point on a slab in our DFT code, with a search for lower electronic states, 2 runs (64 to 77 atoms): 29 to 102 s each on 16 vCPUs (AMD EPYC, Intel Xeon).", "RPBE single point on a slab in our DFT code, with a search for lower electronic states, 2 runs (64 to 77 atoms): 24 to 58 s each on 16 vCPUs (AMD EPYC, Intel Xeon).", "searches for saddles and their ends with a learned potential, and not DFT (77 atoms): 20 s on one shared H100.", "rev-vdW-DF2 force constants of an adsorbate by finite differences in our DFT code, 3 runs (77 atoms): 225 to 662 s each on 16 vCPUs (AMD EPYC, Intel Xeon)."]}